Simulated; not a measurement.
{"fragment": "HCl", "formula": "HCl", "covered_by": "Cl*, 10 in the cell, or 6.3 a nm²", "face": "PtSi(011)", "about": "Part of a network of reactions for the thermal atomic layer deposition of PtSi on itself. The slab was cut from the crystal at rev-vdW-DF2's lattice (a = 5.657, b = 3.626, c = 5.967 Å), and is 8.2 Å thick, with its lowest 50% of atoms held and Si outermost. In rev-vdW-DF2 it had the lowest surface energy of 37 endings of 9 low-index faces that aren't polar, each in its smallest cell, at chemical potentials midway between those of the film's equilibria with its two neighbouring solids. In rev-vdW-DF2's tests of this slab with Cl, CO and an adatom, a finer k-mesh than the energies' moved an energy of adsorption by up to 0.02 eV (1.4%), and more held layers by 0.11 eV (9.7%), where the percentages are of those energies' mean size.", "method": "Plane-wave PAW DFT in our DFT code. rev-vdW-DF2 made the structures and vibrations, from starts that learned potentials proposed, and r²SCAN+rVV10, optB88-vdW and RPBE are single points on those structures. optB88-vdW is close kin to rev-vdW-DF2, so their agreement shows little. RPBE has no dispersion, so it binds large fragments too weakly, to the slab and to each other. A star marks what is adsorbed. Energies are electronic, with no zero-point energy unless they say so. PET-MAD ran with D3 dispersion. The slab is Pt48Si48, with its lowest 48 atoms held, in a cell of 1.58 nm² by 25 Å, with a dipole correction. Its k-mesh is 2×2 shifted for structures and 2×2 shifted for energies, which are extrapolated from a Gaussian smearing of 0.2 eV. Each energy had a search for lower electronic states. rev-vdW-DF2's also tested for a magnet, and the other methods have spin only where it found one. In a bond or a structure the slab's atoms are marked (s) and the layer's (l), and z is from the slab's highest atom under the layer alone. Atoms count as bonded within 1.22 times the sum of their covalent radii plus 0.1 Å, and hollows of different stacking aren't told apart. Wavenumbers are with the slab held still, so by the reduced mass the stretch of a bond to one of its atoms is too low, by up to about half where that atom is much the lighter. The layer is held still too, so the stretch of a heavy atom's bond to one of its light atoms can be several times too low. The layer's copies are spectators, and whatever the equation names is added to them. Every structure has that same count, which stay whole on the slab but are arranged anew, and its energy is taken against the layer alone, as its own search arranged it, which needn't be the lowest way. What is added can squeeze the spectators into the rest of a small cell, which can cost more than on a wide face at this coverage. Only a metal atom that is added, bare or in a complex, may bond to spectators, and not if one of its ligands is their like. Any other bond to one counts as another species, and so as another step. Whether such a layer would form, or last at a process's temperature, isn't tested here.", "the_layer_alone_in_rev-vdW-DF2": {"copies_by_their_bonds": {"Cl to 1 Si": 8, "Cl to 1 Pt and 1 Si": 2}}, "known_errors": ["Against 9 binding energies of H, O and small molecules on Ru, Rh and Ir, derived from measurements, the mean absolute error was 0.33 eV (29% of the mean size) in rev-vdW-DF2, 0.49 (43%) in r²SCAN+rVV10, 0.33 (29%) in optB88-vdW and 0.29 (25%) in RPBE. In rev-vdW-DF2, all of them were too strong. RPBE's error is mostly that of NH₃ and two alkanes, which it binds too weakly or not at all. In rev-vdW-DF2, 7 differences between them of over 0.2 eV (0.61 on average) were 25% off, and 100% had the right sign. So rev-vdW-DF2 missed our pass mark (0.2 eV and 25%, with differences under 50% off and 85% right in sign). Trends between faces are barely tested. No measured case had a halogen, a precursor or a large ligand, or was on Mo or a compound.", "That check is of clean faces. Among spectators only two values were checked, water's binding among O on Ru and CO's barrier to burning among O on Rh (with 0.44 of a layer, against the measured 0.5), and the mean absolute error was 0.18 eV (20% of the mean size) in rev-vdW-DF2, 0.33 (37%) in r²SCAN+rVV10, 0.18 (21%) in optB88-vdW and 0.27 (30%) in RPBE. These are too few for a pass.", "A lower arrangement may exist. A fragment that is no step's reactant has seldom had such a start.", "Of 161 random states and tops on covered faces, a search twice as long from another seed found one lower by over 0.1 eV for 29 (18%), by 1.12 eV at most, and only a higher one for 25. It found one for 1 of the 2 that had none.", "In 14 random cases with no spin in the narrower cells, VASP's r²SCAN+rVV10 gave the saddles' heights over their two ends within 0.008 eV of this program's on average (1.0% of their mean size), and 0.04 eV at worst."], "search": "The learned potential PET-MAD relaxed 120 starts, and then 64 changes to the lowest. Some were set aside, as a spectator rose out of contact with the slab (16 starts); it broke up (7 starts); it bonded to a spectator (2 starts). Another learned potential relaxed the lowest again. DFT relaxed 5 of the proposed structures.", "reaction": "HCl(g) → HCl*", "its_energy_eV": {"covered": {"rev-vdW-DF2": -0.16, "r²SCAN+rVV10": -0.17, "optB88-vdW": -0.21, "RPBE": 0.02, "range": "0.23 eV, 164% of their mean size (0.05 eV without RPBE)", "signs": "too near zero to tell"}, "clean": {"rev-vdW-DF2": -0.24, "r²SCAN+rVV10": -0.26, "optB88-vdW": -0.28, "RPBE": 0.05}}, "rise_from_the_clean_face_eV": {"rev-vdW-DF2": 0.08, "r²SCAN+rVV10": 0.1, "optB88-vdW": 0.07, "RPBE": -0.03, "range": "0.13 eV, of values near zero (0.03 eV without RPBE)", "signs": "too near zero to tell"}, "in_rev-vdW-DF2": {"bonded": "it lies clear of the slab", "bonded_on_the_clean_face": "no bond to the slab", "bonds_to_the_slab_Å": "none, and the nearest contact is 3.71 Å", "own_bonds_Å": {"Cl1–H2": 1.3}, "bader_charge_e": -0.01, "bader_charges_e": {"Cl1": -0.3, "H2": 0.28}, "work_function_eV": {"the_layer_alone": 5.53, "with_it": 5.72}, "wavenumbers_cm-1": "19 39 57 190 230 2757", "to_the_nearest_spectators_Å": ["H2–Cl(l) 2.48", "Cl1–Cl(l) 3.69", "Cl1–Cl(l) 3.87"], "structure_Å": "Cl1 0.00 0.00 3.86; H2 -0.68 0.63 2.95; Cl(l) -2.26 1.99 1.60; Cl(l) 2.76 -1.03 1.63; Cl(l) -2.58 -1.82 1.61"}, "run_times": ["a search for a fragment's layers with the learned potential PET-MAD (120 atoms): 2,849 s on 16 vCPUs (AMD EPYC).", "anneals by molecular dynamics, and relaxations with a learned potential, and not DFT (106 atoms): 111 s on one shared H100.", "relaxations with a learned potential, and not DFT, 2 runs (106 to 108 atoms): 1 to 2 s each on one shared H100.", "rev-vdW-DF2 relaxation of a slab in our DFT code, 10 runs (106 to 108 atoms): 104 to 254 s each on 16 vCPUs (AMD EPYC, Intel Xeon).", "rev-vdW-DF2 single point on a slab in our DFT code, with a search for lower electronic states, 3 runs (106 to 108 atoms): 44 to 606 s each on 16 vCPUs (AMD EPYC, Intel Xeon).", "a search for a fragment's poses with the learned potential PET-MAD (98 atoms): 161 s on 16 vCPUs (AMD EPYC).", "a search for a fragment's poses among spectators with the learned potential PET-MAD (108 atoms): 693 s on 16 vCPUs (AMD EPYC).", "r²SCAN+rVV10 single point on a slab in our DFT code, with a search for lower electronic states, 2 runs (106 to 108 atoms): 254 to 267 s each on 16 vCPUs (AMD EPYC, Intel Xeon).", "optB88-vdW single point on a slab in our DFT code, with a search for lower electronic states, 2 runs (106 to 108 atoms): 40 to 69 s each on 16 vCPUs (AMD EPYC).", "RPBE single point on a slab in our DFT code, with a search for lower electronic states, 2 runs (106 to 108 atoms): 41 to 55 s each on 16 vCPUs (AMD EPYC, Intel Xeon).", "rev-vdW-DF2 force constants of an adsorbate by finite differences in our DFT code (108 atoms): 222 s on 16 vCPUs (AMD EPYC)."]}